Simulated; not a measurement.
{"formula": "ZrNiIn2", "space_group": "Cmcm", "property": "electric field gradients and quadrupole couplings", "method": {"name": "r²SCAN", "program": "our DFT code", "known_error": "In our tests on 74 crystals, 83 quadrupole couplings of various elements lay typically 10% from the measured ones, and within 25% four times in five, though small ones can be far off."}, "notes": ["The gradients are for atoms at rest. Vzz is the tensor's principal value of largest size. A coupling is the size of eQVzz/h, for the isotope's tabulated quadrupole moment Q (Stone, IAEA, INDC(NDS)-0833, 2021).", "Spin–orbit coupling is left out, which can move the gradients at and beside In. In our tests it moved some heavy elements' by next to nothing, and Bi's in Bi₂Se₃ by over half.", "The gradient at Ni is less sure than the known error says. In our repeats of gradients over 0.3 × 10²¹ V/m² that passed our other checks, our DFT code's and VASP's sizes differed by over a quarter at 17 of 48 sites of Ni and 12 of 44 of Ir, against 4% of all others."], "caution": "Some of these results are doubtful; see the notes after them.", "values": {"sites": {"Zr": {"Vzz_1e21_V_per_m2": -3.49, "asymmetry": 0.9, "isotope": "91Zr", "quadrupole_coupling_size_MHz": 14.8, "highest_NQR_line_MHz": 3.99}, "Ni": {"Vzz_1e21_V_per_m2": -2.61, "asymmetry": 0.97, "isotope": "61Ni", "quadrupole_coupling_size_MHz": 10.2, "highest_NQR_line_MHz": 5.85}, "In": {"Vzz_1e21_V_per_m2": 8.24, "asymmetry": 0.12, "Vzz_axis": "along b", "isotope": "115In", "quadrupole_coupling_size_MHz": 154, "highest_NQR_line_MHz": 25.6}}}, "structure": {"cell": {"a": 4.18, "b": 10.064, "c": 7.132}, "sites": [["Zr", "4c", 0, 0.0662, 0.25], ["Ni", "4c", 0, 0.786, 0.25], ["In", "8f", 0, 0.3615, 0.048]], "relaxed_in": "r²SCAN", "starting_structure": "a calculated one from the Alexandria database"}, "ground_state": {"method": "r²SCAN", "program": "our DFT code", "energy_above_hull_meV_per_atom": 84, "magnetic_order": "none"}, "notes_on_the_results": {"notes": ["Among the atoms of In, Vzz lies along 2 different directions.", "By Löwdin's projections, In's p orbital along the axis of Vzz holds 0.75 electrons, and the two across it 0.86 each on average. These counts move charge from anions to cations, so they compare only between sites with like neighbours, and to about 0.03 electron. In our tests an imbalance of under 0.2 electron followed the gradient poorly.", "At Zr and Ni, a coarser mesh of k-points may change the gradient by up to a quarter, or by 0.04 × 10²¹ V/m² where it is small.", "Where the asymmetry is near 1, Vzz's sign and axis say little."]}, "run_times": {"this_property": ["Our DFT code, r²SCAN single point with electric field gradients, 2 runs (8 atoms): 18 s (1,344 k-points) and 32 s (2,700 k-points) on 16 vCPUs (Intel Xeon).", "Our DFT code, r²SCAN single point (8 atoms, 600 k-points): 49 s on 4 vCPUs (Intel Xeon).", "Together these used 17 vCPU-minutes."]}}